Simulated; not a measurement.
{"title": "H₂O breaking the Si–O back bond of (*O)₃SiF, on α-cristobalite SiO₂(101) with 4.9 F per nm²", "sort": "cleavage of a back bond", "process": "chemical etching, by neutral molecules or atoms in a vacuum, with no ions, light or solvent", "equation": "(*O)₃SiF + H₂O(g) → (*O)₂SiF(OH) + *OH", "notation": "A star marks an atom that is bound to the rest of the solid, a dot a dangling bond, and (g) one molecule or atom in the gas.", "surface": "α-cristobalite SiO₂(101) with 4.9 F per nm².", "molecules": ["H₂O, water"], "series": [{"series": "A molecule breaks one of a surface atom's bonds (the proton's relay: none; the surface: α-cristobalite SiO₂(101) with 4.9 F per nm²; the site: 1; the bond: to *O (a back bond); the atom's end groups: F; the atom's bonds to the solid: 3)", "what_changes": "the etchant", "here": "H₂O"}, {"series": "A molecule breaks one of a surface atom's bonds (the etchant: H₂O; the proton's relay: none; the atom's end groups: F; the atom's bonds to the solid: 3; the kind of bond: one to the solid)", "what_changes": "the surface and its site, and where an atom has unlike bonds the one that breaks", "here": "α-cristobalite SiO₂(101) with 4.9 F per nm²; site 1; (*O)₃SiF; bond to *O (a back bond)"}, {"series": "A molecule breaks one of a surface atom's bonds (the etchant: H₂O; the proton's relay: none; the surface: α-cristobalite SiO₂(101) with 4.9 F per nm²; the site: 1; the atom's end groups at first: F; the kind of bond: one to the solid; the earlier steps' gas: HF)", "what_changes": "the number of earlier steps on that atom", "here": "0, (*O)₃SiF, bond to *O (a back bond)"}, {"series": "A molecule breaks one of a surface atom's bonds (the etchant: H₂O; the proton's relay: none; the surface: α-cristobalite SiO₂(101) with 4.9 X per nm²; the site: 1; the bond: to *O (a back bond); the atom's end groups: X; the atom's bonds to the solid: 3)", "what_changes": "the halogen X", "here": "F"}], "method": {"slab": "The slab was cut from the bulk crystal, with two sheets of tetrahedra. Its lowest layers are held at the bulk's places, and their cut bonds are capped with H. Its top was annealed with the learned potential PET-MAD-S 1.6, and r²SCAN+rVV10 then chose among several forms. For this record DFT relaxed all but the 40 held atoms of the slab's 104 (Si₃₂H₈O₅₆F₈), in a periodic cell of 12.86 by 12.86 Å at 99° (1.63 nm²) that is 22.5 Å high. The cell's sides and the held atoms' places were set beforehand, with our DFT code, another plane-wave PAW code.", "dft": "Plane-wave PAW DFT in VASP 6.6.1, with a cutoff of 500 eV, the Γ point alone, Gaussian smearing of 0.01 eV and a dipole correction. Each gas is one molecule in a box, at the same cutoff. The PAW datasets are VASP's F_GW_new, H_GW, O_GW_new and Si, whose projectors are applied in real space on slabs. Structures were converged on r²SCAN+rVV10's own forces, to 0.03 eV/Å unless a doubt says otherwise, by our optimiser, in which a learned potential only chooses the next point. Each energy is then a single point from a fresh start, with its total moment held at a whole number. Where a closed shell on a slab had orbitals that polarise easily, or a narrow gap, a start with opposed moments was tried too, and a triplet if that won, if the gap was narrow or, in r²SCAN+rVV10, if one atom had filled and empty levels close together. A molecule with a small gap was tried at other total moments. Other methods began from r²SCAN+rVV10's moments, and on a slab kept an open shell's total. The lowest state is given, and that search can miss a lower one. The values in HSE06-D3(BJ), rev-vdW-DF2 and RPBE are such single points on r²SCAN+rVV10's structures, and not those methods' own minima or saddles. RPBE has no dispersion term, so can put a state that dispersion binds, as it does a large adsorbed molecule, far too high. Short launches in RPBE start each run, seed its spins, and print the charges of r²SCAN+rVV10's orbitals, which they then hold still. Their energies and forces, of which VASP can warn, aren't used. HSE06's exact exchange is on VASP's coarser grid (PRECFOCK = Fast), which by an estimate puts about 1% of such cases off by 0.02 to 0.05 eV, or over 10% of a small value.", "search": "Paths were searched with the potential PET-MAD (PET-MAD-S 1.6, learned from r²SCAN without spin), with D3(BJ) added. From 3 choices of reacting atoms it relaxed 105 poses with the bonds half made, tried to climb from 11 of them to saddles, and drove the bonds from 10 other starts, and found 21 paths, repeats included. 6 of the lowest paths were then tried in DFT. The record gives one that runs downhill from the gas if there is one, and otherwise the lowest, preferring those without side reactions. Each saddle has a negative curvature in DFT, and was followed down on both sides. A lower path, or another reaction altogether, may exist. Any barrier between the gas and the path's start wasn't searched for in DFT. Beside those counts, a second search from 32 new starts, with another learned potential, offered DFT two further paths. The lowest product was also sought by a second search, from new starts.", "clusters": "A value “on a cluster” is the slab's in HSE06-D3(BJ), plus the named method's less HSE06-D3(BJ)'s on H7FO4Si2, which is cut from each structure around the reacting atoms, with H on its 5 cut bonds. A gas is its own cluster. Those runs are PySCF's, all-electron and scalar-relativistic (X2C), with density fitting and no counterpoise correction. The functionals are in x2c-TZVPPall with added diffuse functions, and the VV10 and rVV10 terms are evaluated on densities that were converged without them. CCSD(T) is on restricted Hartree–Fock orbitals in x2c-TZVPPall, with a frozen core, and without the empty natural orbitals that MP2 and HSE06 hardly fill. MP2 adds those orbitals and the step to x2c-QZVPPall with diffuse functions, without extrapolating. Whatever the cluster leaves out, such as most of a molecule's binding by dispersion, stays the hybrid's. As a test of the cut, the change from r²SCAN+rVV10 to HSE06-D3(BJ) in the barrier differs by 0.00 eV between cluster and slab, or 0% of that value. In six steps of deposition, ωB97M-V's values on a cluster lay a mean 0.07 eV (6%) from its values on the whole slab in our DFT code, mostly binding more, and 0.19 eV (25%) for one adsorption.", "zero_point_terms": "They are harmonic, from the vibrations of 9 atoms at and around the reacting bonds, with all the others held. DFT's are from central differences of 0.03 Å, which soften the turning of an X–H, so that a free H₂'s or HF's reads up to about 200i cm⁻¹. "}, "known_errors": ["Where 17 saddles from the same search were set against experiments, mostly for small molecules on silicon and metals, r²SCAN+rVV10's energy from the gas was off by 0.38 eV on average (70% of their mean size), and too low in 16. Against seven measured activation energies of eliminations from silanes, halodisilanes and germanes in the gas, r²SCAN+rVV10 with zero-point terms was off by 0.18 eV on average (8%), and missed our mark on the changes between like reactions (0.28 eV off, or about 100% of their mean size). On those molecules ωB97M-V (7%) and CCSD(T) (5%) met our marks. The highest step of one atom's removal didn't predict the measured activation energies of eight whole etches of Si and SiO₂, and missed our mark. Three of those, all by halogens or their atoms, had a stage for which no path to a stable product was found, and the other five were off by 0.8 eV on average (about 80%). These checks, and any counts of repeated searches, are from calculations in our DFT code, another code. The quickest 26 of 28 steps that were searched afresh in both codes had the same sort of outcome, though in one a search found only a part of the path. Their r²SCAN+rVV10 barriers and other energies differed by a mean 0.018 eV (under 2%), and by at most 0.05 eV but for two reaction energies (0.13 and 0.28 eV), whose searches probably found different products. The other 2 weren't compared.", "In a random 44 steps with a whole barrier, a harder search from another seed moved that by a mean 0.04 eV (3%), and lowered no highest saddle by over 0.05 eV, but in two it found only a barrier 0.3 or 0.5 eV (5 or 48%) higher. Of eight with a partial or stray path, it lowered one by 1.05 eV (75% of those barriers' mean). Of 11 with no barrier, it gave a saddle in one. ", "Energies are electronic ones, extrapolated to no smearing, with no zero-point, thermal or entropy terms and no spin–orbit coupling. They hold for this slab and coverage, and the slab's size wasn't varied for this case."], "reacting_bonds": {"mechanism_searched": "The reacting Si atom gains OH, and the O atom from which it parts gains H.", "site_and_mechanism": "directly", "bonds_to_form": ["Si81–O105", "O85–H106"], "bonds_to_break": ["O105–H106", "Si81–O85"]}, "outcome": "One saddle was found on the path.", "values": [{"quantity": "barrier", "definition": "The energy of the saddle less that of the path's start.", "eV": {"r²SCAN+rVV10": 1.24, "CCSD(T) on a cluster": 1.47, "HSE06-D3(BJ)": 1.3, "rev-vdW-DF2": 1.2, "RPBE": 1.42, "ωB97M-V on a cluster": 1.36}, "agreement": "The slab's 3 methods with dispersion span 0.10 eV, or 8% of r²SCAN+rVV10's value.", "zero_point_term_to_add_eV": {"r²SCAN+rVV10": -0.06}}, {"quantity": "saddle's energy from the gas", "definition": "The energy of the saddle less that of the reactants apart. It's negative where the saddle lies below the gas's level.", "eV": {"r²SCAN+rVV10": 0.89, "CCSD(T) on a cluster": 1.21, "HSE06-D3(BJ)": 1.04, "rev-vdW-DF2": 0.92, "RPBE": 1.47, "ωB97M-V on a cluster": 1.08}, "agreement": "The slab's 3 methods with dispersion agree on the sign, and span 0.15 eV, or 17% of r²SCAN+rVV10's value. RPBE, without dispersion, has the same sign as r²SCAN+rVV10.", "zero_point_term_to_add_eV": {"r²SCAN+rVV10": 0.0}}, {"quantity": "reverse barrier", "definition": "The energy of the saddle less that of the path's end.", "eV": {"r²SCAN+rVV10": 0.6, "CCSD(T) on a cluster": 0.74, "HSE06-D3(BJ)": 0.61, "rev-vdW-DF2": 0.5, "RPBE": 0.51, "ωB97M-V on a cluster": 0.69}, "agreement": "The slab's 3 methods with dispersion span 0.11 eV, or 18% of r²SCAN+rVV10's value.", "zero_point_term_to_add_eV": {"r²SCAN+rVV10": -0.1}}, {"quantity": "largest rise", "definition": "Each method's own largest rise from one state to a later one, between the reactants and the products, among the states that it calculated. In r²SCAN+rVV10 it's from the path's start to the saddle.", "eV": {"r²SCAN+rVV10": 1.24, "CCSD(T) on a cluster": 1.47, "HSE06-D3(BJ)": 1.3, "rev-vdW-DF2": 1.2, "RPBE": 1.47, "ωB97M-V on a cluster": 1.36}, "agreement": "The slab's 3 methods with dispersion span 0.10 eV, or 8% of r²SCAN+rVV10's value.", "zero_point_term_to_add_eV": {"r²SCAN+rVV10": -0.06}}, {"quantity": "adsorption energy", "definition": "The energy of the path's start less that of the reactants apart. It's negative where the gas binds, before it reacts. Only places near the reacting sites were searched.", "eV": {"r²SCAN+rVV10": -0.35, "CCSD(T) on a cluster": -0.26, "HSE06-D3(BJ)": -0.26, "rev-vdW-DF2": -0.27, "RPBE": 0.05, "ωB97M-V on a cluster": -0.28}, "agreement": "The slab's 3 methods with dispersion agree on the sign, and span 0.09 eV, or 26% of r²SCAN+rVV10's value. RPBE, without dispersion, has the opposite sign to r²SCAN+rVV10.", "zero_point_term_to_add_eV": {"r²SCAN+rVV10": 0.06}}, {"quantity": "reaction energy", "definition": "The energy of the path's end less that of the reactants apart. It's negative where the step releases energy. The product is the minimum in which this path ends, and may not be the lowest.", "eV": {"r²SCAN+rVV10": 0.3, "CCSD(T) on a cluster": 0.47, "HSE06-D3(BJ)": 0.43, "rev-vdW-DF2": 0.42, "RPBE": 0.96, "ωB97M-V on a cluster": 0.39}, "agreement": "The slab's 3 methods with dispersion agree on the sign, and span 0.13 eV, or 43% of r²SCAN+rVV10's value. RPBE, without dispersion, has the same sign as r²SCAN+rVV10.", "zero_point_term_to_add_eV": {"r²SCAN+rVV10": 0.1}}, {"quantity": "reaction energy to the lowest product found", "definition": "The same equation's energy, to the lowest product of a separate search over sites and conformers, which a learned potential proposed and DFT relaxed. No path to that product was calculated. This case's series take this value. Its route or site: directly. In it O57 is bonded to H106 and Si53; Si81 is bonded to F101, O85, O78 and O105; O105 is bonded to H107 and Si81; H106 is bonded to O57.", "eV": {"r²SCAN+rVV10": -0.16, "HSE06-D3(BJ)": -0.05, "rev-vdW-DF2": -0.09, "RPBE": 0.27}, "agreement": "The slab's 3 methods with dispersion agree on the sign, and span 0.11 eV, or 69% of r²SCAN+rVV10's value. RPBE, without dispersion, has the opposite sign to r²SCAN+rVV10."}], "rate_constants": {"about": "log₁₀ of rates in s⁻¹ over one saddle at one site, by harmonic transition-state theory. Each takes its method's energies, and r²SCAN+rVV10's quantum vibrations of the atoms that the zero-point terms cover, with those under 50 cm⁻¹ raised to that. The spread is that of the methods with dispersion. It isn't the whole error, since tunnelling, other paths, anharmonic motion and the other atoms' entropy are left out. None is given where a barrier is too low for the theory, or from a molecule that the method binds by under 3kT. They haven't been checked against measurements, and aren't rates of growth or etching.", "tables": [{"of": "From the gas over the saddle. It's for a free site and an ideal gas at 1 Torr, and holds while adsorbed molecules mostly desorb again. None is given where they would mostly fill the site.", "rates": [{"celsius": 25, "log10_per_second": {"r²SCAN+rVV10": -12.5, "CCSD(T) on a cluster": -17.8, "HSE06-D3(BJ)": -14.9, "rev-vdW-DF2": -12.9, "RPBE": -22.2, "ωB97M-V on a cluster": -15.6}, "spread_in_decades": 5.3}, {"celsius": 250, "log10_per_second": {"r²SCAN+rVV10": -6.2, "CCSD(T) on a cluster": -9.2, "HSE06-D3(BJ)": -7.6, "rev-vdW-DF2": -6.5, "RPBE": -11.7, "ωB97M-V on a cluster": -8.0}, "spread_in_decades": 3.0}, {"celsius": 600, "log10_per_second": {"r²SCAN+rVV10": -2.7, "CCSD(T) on a cluster": -4.5, "HSE06-D3(BJ)": -3.5, "rev-vdW-DF2": -2.9, "RPBE": -6.0, "ωB97M-V on a cluster": -3.8}, "spread_in_decades": 1.8}]}, {"of": "From the path's start over the saddle. The molecule can desorb instead, so this doesn't rank gases by how readily they react.", "rates": [{"celsius": 25, "log10_per_second": {"r²SCAN+rVV10": -8.2, "CCSD(T) on a cluster": -12.0, "HSE06-D3(BJ)": -9.1, "rev-vdW-DF2": -7.4, "RPBE": null, "ωB97M-V on a cluster": -10.2}, "spread_in_decades": 4.6}, {"celsius": 250, "log10_per_second": {"r²SCAN+rVV10": 0.1, "CCSD(T) on a cluster": -2.1, "HSE06-D3(BJ)": -0.4, "rev-vdW-DF2": 0.5, "RPBE": null, "ωB97M-V on a cluster": -1.0}, "spread_in_decades": 2.6}, {"celsius": 600, "log10_per_second": {"r²SCAN+rVV10": 4.5, "CCSD(T) on a cluster": null, "HSE06-D3(BJ)": null, "rev-vdW-DF2": null, "RPBE": null, "ωB97M-V on a cluster": null}}]}, {"of": "Backwards from the path's end over the saddle.", "rates": [{"celsius": 25, "log10_per_second": {"r²SCAN+rVV10": 4.3, "CCSD(T) on a cluster": 1.9, "HSE06-D3(BJ)": 4.1, "rev-vdW-DF2": 5.9, "RPBE": 5.7, "ωB97M-V on a cluster": 2.7}, "spread_in_decades": 4.0}, {"celsius": 250, "log10_per_second": {"r²SCAN+rVV10": 8.0, "CCSD(T) on a cluster": 6.6, "HSE06-D3(BJ)": 7.9, "rev-vdW-DF2": 8.9, "RPBE": 8.8, "ωB97M-V on a cluster": 7.0}, "spread_in_decades": 2.3}, {"celsius": 600, "log10_per_second": {"r²SCAN+rVV10": 9.9, "CCSD(T) on a cluster": 9.1, "HSE06-D3(BJ)": 9.8, "rev-vdW-DF2": 10.5, "RPBE": 10.4, "ωB97M-V on a cluster": 9.4}, "spread_in_decades": 1.4}]}]}, "states": {"about": "All of these are r²SCAN+rVV10's, unless a key names another method. An atom's number is its place in the cell, and a bonded neighbour is any atom within about 1.3 times the sum of the covalent radii, which at a saddle can be a mere contact. Energies count from the surface before the step, with any arriving gas far away. An imaginary wavenumber is from DFT's curvature along a direction that the optimiser's model gave, so its size is roughly a lower limit. Stiff vibrations are the harmonic ones above 1300 cm⁻¹, of the atoms around the reacting bonds alone. A slab's gap and edges are those of the whole thin slab at its k-points, surface states and underside included, so they aren't the material's own. Where a molecule has no bound empty level, its LUMO is a state of its box. The dipole is the whole cell's, and is positive where its positive end is on top. Bader's charges are from VASP's smooth valence density, in basins that critic2 found, and in tests lay up to 0.23 e from those of our DFT code (about 6% of Si's, and 10% of H's). ", "in_order": [{"state": "the surface before the step", "is": "a minimum", "lengths_Å": {"Si81–O85": 1.61}, "bonded_neighbours_Å": {"Si81": "F101 1.57, O85 1.61, O78 1.61, O57 1.62", "O85": "Si81 1.61, Si61 1.61"}, "bader_charges_e": {"Si81": 3.26, "O85": -1.61}, "gap_eV": {"r²SCAN+rVV10": 7.07, "HSE06-D3(BJ)": 8.23}, "band_edges_from_the_vacuum_eV": {"r²SCAN+rVV10": {"highest_filled": -9.39, "lowest_empty": -2.33}, "HSE06-D3(BJ)": {"highest_filled": -10.3, "lowest_empty": -2.07}}, "dipole_e_Å": -1.08, "angles_deg": {"Si81–O85–Si61": 140}}, {"state": "the arriving gas", "is": "a molecule of H₂O", "lengths_Å": {"O105–H106": 0.96}, "stiff_vibrations_per_cm": [1629, 3778, 3882], "bonded_neighbours_Å": {"O105": "H106 0.96, H107 0.96", "H106": "O105 0.96"}, "bader_charges_e": {"O105": -1.25, "H106": 0.62}, "homo_lumo_gap_eV": {"r²SCAN+rVV10": 7.19, "HSE06-D3(BJ)": 7.95}}, {"state": "the path's start", "is": "a minimum", "energy_eV": -0.35, "lengths_Å": {"Si81–O105": 3.16, "O85–H106": 3.43, "O105–H106": 0.96, "Si81–O85": 1.6}, "stiff_vibrations_per_cm": [1627, 3757, 3861], "bonded_neighbours_Å": {"Si81": "F101 1.57, O85 1.60, O78 1.61, O57 1.62", "O85": "Si61 1.60, Si81 1.60", "O105": "H106 0.96, H107 0.96", "H106": "O105 0.96"}, "bader_charges_e": {"Si81": 3.27, "O85": -1.61, "O105": -1.25, "H106": 0.64, "sum over the atoms from the gas": 0.01}, "gap_eV": {"r²SCAN+rVV10": 6.17, "HSE06-D3(BJ)": 7.44}, "dipole_e_Å": -0.8}, {"state": "the saddle", "is": "a saddle", "energy_eV": 0.89, "lengths_Å": {"Si81–O105": 1.76, "O85–H106": 1.25, "O105–H106": 1.17, "Si81–O85": 1.88}, "angles_deg": {"H106–O105–Si81": 85, "O85–Si81–O105": 72, "O105–H106–O85": 124, "Si81–O85–H106": 78}, "imaginary_wavenumber_per_cm": 992, "stiff_vibrations_per_cm": [2043, 3802], "bonded_neighbours_Å": {"Si81": "O78 1.63, O57 1.63, O105 1.76, O85 1.88, F101 1.63", "O85": "H106 1.25, Si61 1.61, Si81 1.88", "O105": "H107 0.96, H106 1.17, Si81 1.76", "H106": "O105 1.17, O85 1.25"}, "bader_charges_e": {"Si81": 3.26, "O85": -1.54, "O105": -1.4, "H106": 0.68, "sum over the atoms from the gas": -0.03}, "gap_eV": {"r²SCAN+rVV10": 6.88, "HSE06-D3(BJ)": 8.0}, "dipole_e_Å": -0.56}, {"state": "the path's end", "is": "a minimum", "energy_eV": 0.3, "lengths_Å": {"Si81–O105": 1.63, "O85–H106": 0.97, "O105–H106": 1.94, "Si81–O85": 2.41}, "stiff_vibrations_per_cm": [3750, 3816], "bonded_neighbours_Å": {"Si81": "F101 1.60, O57 1.62, O78 1.62, O105 1.63", "O85": "H106 0.97, Si61 1.61", "O105": "H107 0.96, Si81 1.63", "H106": "O85 0.97"}, "bader_charges_e": {"Si81": 3.25, "O85": -1.49, "O105": -1.47, "H106": 0.7, "sum over the atoms from the gas": -0.08}, "gap_eV": {"r²SCAN+rVV10": 7.0, "HSE06-D3(BJ)": 8.14}, "dipole_e_Å": -0.65}]}, "structures": {"about": "Positions in Å of the reacting groups and the atoms that hold them, with the vacuum along +z. The minima and saddles are r²SCAN+rVV10's. The slab is periodic in its plane, so two bonded atoms may be printed a cell apart.", "the path's start": "O57 5.33 10.97 11.79; Si61 7.50 13.92 11.81; O78 3.94 13.08 12.36; Si81 5.22 12.22 12.82; O85 6.59 13.05 12.80; F101 4.99 11.67 14.27; O105 5.06 14.94 14.41; H106 5.32 14.98 15.34; H107 4.19 15.35 14.39", "the saddle": "O57 5.48 11.18 11.70; Si61 7.43 13.98 11.81; O78 3.90 13.23 12.39; Si81 4.94 12.10 12.93; O85 6.43 13.24 12.84; F101 3.89 11.00 13.52; O105 5.59 12.28 14.56; H106 6.45 12.86 14.04; H107 5.60 11.54 15.17", "the path's end": "O57 5.43 11.09 11.80; Si61 7.54 14.04 11.76; O78 3.83 13.03 12.47; Si81 4.71 11.80 13.06; O85 6.53 13.38 12.83; F101 3.64 10.72 13.54; O105 5.49 12.02 14.48; H106 6.77 13.29 13.76; H107 5.12 11.49 15.19"}, "run_times": ["search for the lowest product with the learned potential PET-MAD and D3(BJ) (107 atoms): 286 s on 16 vCPUs (AMD EPYC).", "search for the step's paths with the learned potential PET-MAD and D3(BJ) (107 atoms): 1,022 s on 16 vCPUs (Intel Xeon).", "starts for a second search with the learned potential PET-MAD and D3(BJ) (107 atoms): 390 s on 8 vCPUs (AMD EPYC).", "searches for saddles and their ends with a learned potential, and not DFT (107 atoms): 38 s on one shared H100.", "single points on a second search's paths with the learned potential PET-MAD and D3(BJ) (107 atoms): 52 s on 4 vCPUs (AMD EPYC).", "first guesses at the step's saddles with the learned potential PET-MAD and D3(BJ) (107 atoms): 377 s on 16 vCPUs (AMD EPYC).", "relaxations with a learned potential, and not DFT (107 atoms): 40 s on one shared H100.", "checks of the proposed structures with the learned potential PET-MAD and D3(BJ) (107 atoms): 34 s on 8 vCPUs (AMD EPYC).", "single points of a molecule or a capped cluster in HSE06-D3(BJ), ωB97M-V, r²SCAN+rVV10, in a triple-zeta basis, in PySCF, 5 runs (3 to 14 atoms): 12 to 105 s each on 8 vCPUs (AMD EPYC).", "CCSD(T) of a molecule or a capped cluster in a triple-zeta basis, with MP2 in a quadruple-zeta one, in PySCF, 2 runs (3 to 11 atoms): 6 to 99 s each on 8 vCPUs (AMD EPYC).", "CCSD(T) of a molecule or a capped cluster in a triple-zeta basis, with MP2 in a quadruple-zeta one, in PySCF, 3 runs (14 atoms): 189 to 277 s each on 16 vCPUs (AMD EPYC)."]}